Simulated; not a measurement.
{"material": "amorphous Be₀.₆Ta₀.₄O₁.₆ on 4H-SiC", "family": "amorphous insulators on GaN and silicon carbide", "design": {"channel": "4H-SiC", "host": "Be", "guest": "Ta", "share": 0.4, "nitrogen": 0}, "what": "one periodic stack of amorphous Be₀.₆Ta₀.₄O₁.₆ and 4H-SiC(0001), with two interfaces", "formula": "Be24Ta16C120H24O76Si120", "method": "Quenched from the melt with the learned potential PET-MAD, and partly relaxed in r²SCAN with the channel's inner planes held. The barriers use this stack's line-up, HSE06 edges for the channel, and dielectric-dependent PBE0 edges for the vibrating glass. The channel is two mirrored halves, whose backs are capped with hydrogen and face each other across a gap.", "check_against_measurements": {"summary": "Barriers for holes were compared with 18 photoemission values from three groups, mostly of simple oxides on GaN. A change of insulator within one group's values was 0.63 eV off, against 1.03 eV for predicting no change, but among the metal oxides alone it was hardly better than predicting no change. Barriers for electrons failed the same check (1.6 eV off, no better than no change), and oxynitrides, the interface's own dipole and the other properties are unchecked.", "properties": {"barrier for holes": {"bar": "missed, with an error in a change of 0.63 eV, where 0.5 was allowed and predicting no change gives 1.03", "least_change_taken_as_resolved": "0.65 eV"}}, "failed": {"barrier for electrons": "an error in a change of 1.63 eV, against a bar of 0.50 and 1.60 for predicting no change"}}, "known_limit": "Against 12 measured cases on GaN and SiC, ten of this method's conduction edges were within about 0.8 eV, as often high as low. MgO's was about 3 eV too low, and that of an oxide of Al and Ti 1.5 eV too high. So a change in the barrier for electrons between insulators was no better than predicting none.", "caveats": ["By our own rule, a cell is partly crystallised if its cations' strongest Bragg peak is over half a perfect crystal's. Glassy ones have 0.15 to 0.4 of it, and some lie between.", "The hybrid's gaps of these glasses can miss those of real films by about 2 eV either way. Silica's is 9.9 eV against a measured 8.9 (Afanas'ev and Stesmans, 2000), and MgO's barriers on GaN are 2.3 eV for holes and 0.1 for electrons, against a measured 1.2 and 2.8 (Supardan and colleagues, 2019)."], "quench_ps": 14.4, "partly_crystallised": false, "strongest_bragg_peak_of_the_cations": 0.19, "barriers_ev": {"electrons": 0.767, "holes": 2.318}, "r2scan_gap_at_one_k_point_ev": 2.718, "largest_force_left_ev_angstrom": 0.06, "structure_from_learned_potential": {"lattice_angstrom": [[9.228, 5.328, 0.0], [-9.228, 5.328, 0.0], [0.0, 0.0, 44.197]], "sites_fractional": [["Si", 0.0001, 0.5009, 0.6171], ["Si", 0.1625, 0.8353, 0.6186], ["Si", 0.9962, 0.0081, 0.6201], ["Si", 0.1657, 0.3336, 0.6182], ["Si", 0.3264, 0.6625, 0.6201], ["Si", 0.3234, 0.1677, 0.6228], ["Si", 0.5039, 0.5099, 0.6225], ["Si", 0.6717, 0.8368, 0.6192], ["Si", 0.493, 0.994, 0.621], ["Si", 0.6692, 0.3352, 0.621], ["Si", 0.8353, 0.6718, 0.6192], ["Si", 0.8313, 0.1674, 0.6204], ["C", 0.1655, 0.6692, 0.6046], ["C", 0.3315, 0.0029, 0.607], ["C", 0.1636, 0.1681, 0.6045], ["C", 0.3343, 0.5015, 0.6061], ["C", 0.4976, 0.8298, 0.6069], ["C", 0.4992, 0.3362, 0.6093], ["C", 0.6686, 0.669, 0.6052], ["C", 0.8312, 0.0043, 0.6046], ["C", 0.662, 0.1644, 0.6071], ["C", 0.8332, 0.503, 0.6056], ["C", 0.9984, 0.8394, 0.6057], ["C", 0.9972, 0.3328, 0.6047], ["Si", 0.1669, 0.6672, 0.5624], ["Si", 0.3332, 0.0012, 0.5637], ["Si", 0.1662, 0.1666, 0.5628], ["Si", 0.3342, 0.5005, 0.5633], ["Si", 0.4995, 0.8325, 0.5635], ["Si", 0.4995, 0.3338, 0.5646], ["Si", 0.6668, 0.6668, 0.563], ["Si", 0.8333, 0.0011, 0.5627], ["Si", 0.6654, 0.1658, 0.5637], ["Si", 0.8329, 0.5005, 0.5628], ["Si", 0.9996, 0.8348, 0.563], ["Si", 0.9992, 0.3324, 0.5625], ["C", 0.1667, 0.5, 0.549], ["C", 0.3333, 0.8333, 0.549], ["C", 0.1667, 1.0, 0.549], ["C", 0.3333, 0.3333, 0.549], ["C", 0.5, 0.6667, 0.549], ["C", 0.5, 0.1667, 0.549], ["C", 0.6667, 0.5, 0.549], ["C", 0.8333, 0.8333, 0.549], ["C", 0.6667, 1.0, 0.549], ["C", 0.8333, 0.3333, 0.549], ["C", 0.0, 0.6667, 0.549], ["C", 0.0, 0.1667, 0.549], ["Si", 0.1667, 0.5, 0.5061], ["Si", 0.3333, 0.8333, 0.5061], ["Si", 0.1667, 1.0, 0.5061], ["Si", 0.3333, 0.3333, 0.5061], ["Si", 0.5, 0.6667, 0.5061], ["Si", 0.5, 0.1667, 0.5061], ["Si", 0.6667, 0.5, 0.5061], ["Si", 0.8333, 0.8333, 0.5061], ["Si", 0.6667, 1.0, 0.5061], ["Si", 0.8333, 0.3333, 0.5061], ["Si", 0.0, 0.6667, 0.5061], ["Si", 0.0, 0.1667, 0.5061], ["C", 0.1667, 0.6667, 0.4918], ["C", 0.3333, 0.0, 0.4918], ["C", 0.1667, 0.1667, 0.4918], ["C", 0.3333, 0.5, 0.4918], ["C", 0.5, 0.8333, 0.4918], ["C", 0.5, 0.3333, 0.4918], ["C", 0.6667, 0.6667, 0.4918], ["C", 0.8333, 0.0, 0.4918], ["C", 0.6667, 0.1667, 0.4918], ["C", 0.8333, 0.5, 0.4918], ["C", 0.0, 0.8333, 0.4918], ["C", 0.0, 0.3333, 0.4918], ["Si", 0.1667, 0.6667, 0.4491], ["Si", 0.3333, 0.0, 0.4491], ["Si", 0.1667, 0.1667, 0.4491], ["Si", 0.3333, 0.5, 0.4491], ["Si", 0.5, 0.8333, 0.4491], ["Si", 0.5, 0.3333, 0.4491], ["Si", 0.6667, 0.6667, 0.4491], ["Si", 0.8333, 0.0, 0.4491], ["Si", 0.6667, 0.1667, 0.4491], ["Si", 0.8333, 0.5, 0.4491], ["Si", 0.0, 0.8333, 0.4491], ["Si", 0.0, 0.3333, 0.4491], ["C", 1.0, 0.5, 0.435], ["C", 0.1667, 0.8333, 0.435], ["C", 0.0, 0.0, 0.435], ["C", 0.1667, 0.3333, 0.435], ["C", 0.3333, 0.6667, 0.435], ["C", 0.3333, 0.1667, 0.435], ["C", 0.5, 0.5, 0.435], ["C", 0.6667, 0.8333, 0.435], ["C", 0.5, 1.0, 0.435], ["C", 0.6667, 0.3333, 0.435], ["C", 0.8333, 0.6667, 0.435], ["C", 0.8333, 0.1667, 0.435], ["Si", 1.0, 0.5, 0.3922], ["Si", 0.1667, 0.8333, 0.3922], ["Si", 0.0, 0.0, 0.3922], ["Si", 0.1667, 0.3333, 0.3922], ["Si", 0.3333, 0.6667, 0.3922], ["Si", 0.3333, 0.1667, 0.3922], ["Si", 0.5, 0.5, 0.3922], ["Si", 0.6667, 0.8333, 0.3922], ["Si", 0.5, 1.0, 0.3922], ["Si", 0.6667, 0.3333, 0.3922], ["Si", 0.8333, 0.6667, 0.3922], ["Si", 0.8333, 0.1667, 0.3922], ["C", 0.1667, 0.6667, 0.3779], ["C", 0.3333, 0.0, 0.3779], ["C", 0.1667, 0.1667, 0.3779], ["C", 0.3333, 0.5, 0.3779], ["C", 0.5, 0.8333, 0.3779], ["C", 0.5, 0.3333, 0.3779], ["C", 0.6667, 0.6667, 0.3779], ["C", 0.8333, 0.0, 0.3779], ["C", 0.6667, 0.1667, 0.3779], ["C", 0.8333, 0.5, 0.3779], ["C", 0.0, 0.8333, 0.3779], ["C", 0.0, 0.3333, 0.3779], ["H", 0.1667, 0.6667, 0.3537], ["H", 0.3333, 0.0, 0.3537], ["H", 0.1667, 0.1667, 0.3537], ["H", 0.3333, 0.5, 0.3537], ["H", 0.5, 0.8333, 0.3537], ["H", 0.5, 0.3333, 0.3537], ["H", 0.6667, 0.6667, 0.3537], ["H", 0.8333, 0.0, 0.3537], ["H", 0.6667, 0.1667, 0.3537], ["H", 0.8333, 0.5, 0.3537], ["H", 0.0, 0.8333, 0.3537], ["H", 0.0, 0.3333, 0.3537], ["Si", 0.0019, 0.5018, 0.9983], ["Si", 0.1691, 0.8333, 0.9987], ["Si", 0.9992, 0.0037, 0.0006], ["Si", 0.17, 0.336, 0.9999], ["Si", 0.3315, 0.6647, 0.0018], ["Si", 0.3286, 0.1679, 0.9998], ["Si", 0.4979, 0.5005, 0.003], ["Si", 0.662, 0.83, 0.9997], ["Si", 0.5016, 0.0031, 0.9998], ["Si", 0.6637, 0.3311, 0.9986], ["Si", 0.8253, 0.6644, 0.998], ["Si", 0.8346, 0.1716, 0.0005], ["C", 0.1649, 0.6672, 0.0145], ["C", 0.3319, 0.0013, 0.0133], ["C", 0.1655, 0.1689, 0.0153], ["C", 0.3322, 0.5, 0.0161], ["C", 0.4982, 0.8338, 0.014], ["C", 0.4992, 0.3324, 0.0138], ["C", 0.6658, 0.6673, 0.0153], ["C", 0.8293, 0.9998, 0.0135], ["C", 0.6675, 0.1697, 0.015], ["C", 0.8321, 0.4997, 0.0118], ["C", 0.9981, 0.8317, 0.0118], ["C", 0.0029, 0.3366, 0.0136], ["Si", 0.166, 0.6667, 0.057], ["Si", 0.3328, 0.0001, 0.0565], ["Si", 0.1666, 0.1673, 0.0573], ["Si", 0.3327, 0.4997, 0.0579], ["Si", 0.5, 0.8336, 0.0569], ["Si", 0.5, 0.3326, 0.0569], ["Si", 0.667, 0.6672, 0.0574], ["Si", 0.8322, 0.9999, 0.0566], ["Si", 0.6668, 0.1675, 0.057], ["Si", 0.8332, 0.4999, 0.0559], ["Si", 0.9996, 0.8325, 0.056], ["Si", 0.0007, 0.3342, 0.0566], ["C", 0.1667, 0.5, 0.0711], ["C", 0.3333, 0.8333, 0.0711], ["C", 0.1667, 1.0, 0.0711], ["C", 0.3333, 0.3333, 0.0711], ["C", 0.5, 0.6667, 0.0711], ["C", 0.5, 0.1667, 0.0711], ["C", 0.6667, 0.5, 0.0711], ["C", 0.8333, 0.8333, 0.0711], ["C", 0.6667, 1.0, 0.0711], ["C", 0.8333, 0.3333, 0.0711], ["C", 0.0, 0.6667, 0.0711], ["C", 0.0, 0.1667, 0.0711], ["Si", 0.1667, 0.5, 0.1139], ["Si", 0.3333, 0.8333, 0.1139], ["Si", 0.1667, 1.0, 0.1139], ["Si", 0.3333, 0.3333, 0.1139], ["Si", 0.5, 0.6667, 0.1139], ["Si", 0.5, 0.1667, 0.1139], ["Si", 0.6667, 0.5, 0.1139], ["Si", 0.8333, 0.8333, 0.1139], ["Si", 0.6667, 1.0, 0.1139], ["Si", 0.8333, 0.3333, 0.1139], ["Si", 0.0, 0.6667, 0.1139], ["Si", 0.0, 0.1667, 0.1139], ["C", 0.1667, 0.6667, 0.1282], ["C", 0.3333, 0.0, 0.1282], ["C", 0.1667, 0.1667, 0.1282], ["C", 0.3333, 0.5, 0.1282], ["C", 0.5, 0.8333, 0.1282], ["C", 0.5, 0.3333, 0.1282], ["C", 0.6667, 0.6667, 0.1282], ["C", 0.8333, 0.0, 0.1282], ["C", 0.6667, 0.1667, 0.1282], ["C", 0.8333, 0.5, 0.1282], ["C", 0.0, 0.8333, 0.1282], ["C", 0.0, 0.3333, 0.1282], ["Si", 0.1667, 0.6667, 0.1709], ["Si", 0.3333, 0.0, 0.1709], ["Si", 0.1667, 0.1667, 0.1709], ["Si", 0.3333, 0.5, 0.1709], ["Si", 0.5, 0.8333, 0.1709], ["Si", 0.5, 0.3333, 0.1709], ["Si", 0.6667, 0.6667, 0.1709], ["Si", 0.8333, 0.0, 0.1709], ["Si", 0.6667, 0.1667, 0.1709], ["Si", 0.8333, 0.5, 0.1709], ["Si", 0.0, 0.8333, 0.1709], ["Si", 0.0, 0.3333, 0.1709], ["C", 1.0, 0.5, 0.185], ["C", 0.1667, 0.8333, 0.185], ["C", 0.0, 0.0, 0.185], ["C", 0.1667, 0.3333, 0.185], ["C", 0.3333, 0.6667, 0.185], ["C", 0.3333, 0.1667, 0.185], ["C", 0.5, 0.5, 0.185], ["C", 0.6667, 0.8333, 0.185], ["C", 0.5, 1.0, 0.185], ["C", 0.6667, 0.3333, 0.185], ["C", 0.8333, 0.6667, 0.185], ["C", 0.8333, 0.1667, 0.185], ["Si", 1.0, 0.5, 0.2279], ["Si", 0.1667, 0.8333, 0.2279], ["Si", 0.0, 0.0, 0.2279], ["Si", 0.1667, 0.3333, 0.2279], ["Si", 0.3333, 0.6667, 0.2279], ["Si", 0.3333, 0.1667, 0.2279], ["Si", 0.5, 0.5, 0.2279], ["Si", 0.6667, 0.8333, 0.2279], ["Si", 0.5, 1.0, 0.2279], ["Si", 0.6667, 0.3333, 0.2279], ["Si", 0.8333, 0.6667, 0.2279], ["Si", 0.8333, 0.1667, 0.2279], ["C", 0.1667, 0.6667, 0.2421], ["C", 0.3333, 0.0, 0.2421], ["C", 0.1667, 0.1667, 0.2421], ["C", 0.3333, 0.5, 0.2421], ["C", 0.5, 0.8333, 0.2421], ["C", 0.5, 0.3333, 0.2421], ["C", 0.6667, 0.6667, 0.2421], ["C", 0.8333, 0.0, 0.2421], ["C", 0.6667, 0.1667, 0.2421], ["C", 0.8333, 0.5, 0.2421], ["C", 0.0, 0.8333, 0.2421], ["C", 0.0, 0.3333, 0.2421], ["H", 0.1667, 0.6667, 0.2664], ["H", 0.3333, 0.0, 0.2664], ["H", 0.1667, 0.1667, 0.2664], ["H", 0.3333, 0.5, 0.2664], ["H", 0.5, 0.8333, 0.2664], ["H", 0.5, 0.3333, 0.2664], ["H", 0.6667, 0.6667, 0.2664], ["H", 0.8333, 0.0, 0.2664], ["H", 0.6667, 0.1667, 0.2664], ["H", 0.8333, 0.5, 0.2664], ["H", 0.0, 0.8333, 0.2664], ["H", 0.0, 0.3333, 0.2664], ["Be", 0.8171, 0.0061, 0.6725], ["Ta", 0.1851, 0.355, 0.7261], ["Ta", 0.6413, 0.8253, 0.7992], ["O", 0.4692, 0.7305, 0.7031], ["Be", 0.6653, 0.1545, 0.9528], ["O", 0.7363, 0.2146, 0.8209], ["Ta", 0.5987, 0.4234, 0.865], ["Be", 0.8707, 0.2062, 0.9287], ["Be", 0.4584, 0.5779, 0.8391], ["O", 0.4883, 0.9026, 0.8187], ["O", 0.0103, 0.0264, 0.9648], ["O", 0.2326, 0.7846, 0.7647], ["O", 0.1627, 0.337, 0.6552], ["O", 0.1168, 0.1659, 0.7062], ["O", 0.9379, 0.3552, 0.9075], ["O", 0.6917, 0.3056, 0.8755], ["Ta", 0.0069, 0.723, 0.6879], ["O", 0.6275, 0.4788, 0.912], ["O", 0.6305, 0.96, 0.8753], ["O", 0.5229, 0.0222, 0.9639], ["O", 0.9104, 0.1694, 0.8611], ["O", 0.7065, 0.8475, 0.6556], ["O", 0.2819, 0.1622, 0.6579], ["O", 0.051, 0.3929, 0.7003], ["Ta", 0.5251, 0.1219, 0.8171], ["O", 0.7214, 0.7124, 0.7945], ["Be", 0.0712, 0.8323, 0.8143], ["O", 0.4455, 0.4726, 0.8655], ["Ta", 0.017, 0.0994, 0.8279], ["O", 0.131, 0.5525, 0.8019], ["O", 0.5575, 0.0886, 0.7705], ["O", 0.9927, 0.2588, 0.8071], ["O", 0.3497, 0.8969, 0.9114], ["Ta", 0.3685, 0.8152, 0.6891], ["Be", 0.145, 0.1728, 0.6698], ["O", 0.1774, 0.7951, 0.8301], ["Be", 0.232, 0.9123, 0.9314], ["O", 0.7317, 0.5783, 0.8454], ["Ta", 0.6763, 0.0576, 0.7381], ["O", 0.1631, 0.6313, 0.9157], ["O", 0.0092, 0.4916, 0.6542], ["Be", 0.0564, 0.6255, 0.8229], ["O", 0.8013, 0.0027, 0.8086], ["Be", 0.1172, 0.0287, 0.7181], ["O", 0.448, 0.0516, 0.8568], ["O", 0.6491, 0.8025, 0.9629], ["O", 0.841, 0.6841, 0.6571], ["Be", 0.3404, 0.5108, 0.9514], ["O", 0.7082, 0.3437, 0.6573], ["O", 0.734, 0.793, 0.9054], ["Be", 0.8023, 0.651, 0.8136], ["Be", 0.0288, 0.4933, 0.9258], ["Be", 0.5175, 0.8347, 0.8538], ["O", 0.1974, 0.2816, 0.7645], ["Be", 0.8308, 0.1766, 0.798], ["O", 0.6981, 0.1257, 0.9184], ["Be", 0.1796, 0.6255, 0.7707], ["O", 0.188, 0.8181, 0.9615], ["O", 0.4523, 0.9609, 0.7211], ["O", 0.6626, 0.6805, 0.7049], ["O", 0.8817, 0.5301, 0.7034], ["O", 0.8283, 0.1653, 0.7623], ["Be", 0.1414, 0.4676, 0.6684], ["O", 0.9488, 0.6741, 0.8071], ["Be", 0.5836, 0.3375, 0.9319], ["Be", 0.6395, 0.8017, 0.7183], ["O", 0.3547, 0.748, 0.8646], ["Ta", 0.8171, 0.983, 0.8882], ["O", 0.4849, 0.5056, 0.9662], ["Ta", 0.1926, 0.4061, 0.7962], ["O", 0.7183, 0.221, 0.7124], ["O", 0.5311, 0.2985, 0.8306], ["O", 0.4314, 0.5738, 0.9196], ["Ta", 0.5179, 0.0629, 0.8966], ["O", 0.0256, 0.5214, 0.9612], ["O", 0.2455, 0.0458, 0.7362], ["O", 0.3118, 0.1729, 0.9631], ["O", 0.1639, 0.9952, 0.9177], ["O", 0.8284, 0.193, 0.964], ["O", 0.1452, 0.8211, 0.6553], ["O", 0.1999, 0.5084, 0.7541], ["O", 0.7444, 0.9743, 0.7069], ["Ta", 0.8709, 0.3248, 0.8647], ["O", 0.4676, 0.9559, 0.6577], ["Ta", 0.1584, 0.1486, 0.9349], ["O", 0.3438, 0.059, 0.7968], ["Be", 0.6978, 0.6973, 0.6708], ["O", 0.1993, 0.2639, 0.8282], ["O", 0.2496, 0.2968, 0.9064], ["Be", 0.3239, 0.8197, 0.837], ["O", 0.5773, 0.7398, 0.8397], ["O", 0.9443, 0.1107, 0.9179], ["O", 0.9883, 0.0354, 0.6567], ["O", 0.8295, 0.1632, 0.6581], ["O", 0.2914, 0.6406, 0.6572], ["Be", 0.1892, 0.6682, 0.9508], ["Be", 0.4967, 0.5822, 0.6946], ["O", 0.3149, 0.6418, 0.9649], ["Ta", 0.8488, 0.3544, 0.6858], ["O", 0.4837, 0.2017, 0.9127], ["Be", 0.2815, 0.7399, 0.8948], ["O", 0.6543, 0.3114, 0.9609], ["O", 0.1769, 0.7236, 0.7043], ["O", 0.5339, 0.5571, 0.6583], ["O", 0.9365, 0.9558, 0.862], ["O", 0.984, 0.5005, 0.8495], ["O", 0.6137, 0.8532, 0.7559], ["O", 0.3819, 0.5365, 0.8087], ["O", 0.1932, 0.3494, 0.9626], ["Be", 0.3635, 0.4469, 0.8966], ["O", 0.0078, 0.8668, 0.7092], ["Ta", 0.3424, 0.9785, 0.7582], ["Ta", 0.6358, 0.6524, 0.9357], ["O", 0.0546, 0.9692, 0.8089], ["O", 0.3597, 0.4508, 0.7089], ["O", 0.7869, 0.6507, 0.9613]]}, "structure_after_r2scan": {"lattice_angstrom": [[9.228, 5.328, 0.0], [-9.228, 5.328, 0.0], [0.0, 0.0, 44.197]], "sites_fractional": [["Si", 0.0013, 0.4993, 0.6172], ["Si", 0.1628, 0.8335, 0.6187], ["Si", 0.9972, 0.0062, 0.62], ["Si", 0.1669, 0.3323, 0.6182], ["Si", 0.3275, 0.6617, 0.6199], ["Si", 0.3246, 0.166, 0.6227], ["Si", 0.5045, 0.5085, 0.6222], ["Si", 0.6724, 0.8353, 0.6192], ["Si", 0.4937, 0.993, 0.6211], ["Si", 0.6696, 0.3338, 0.6211], ["Si", 0.8362, 0.67, 0.6192], ["Si", 0.832, 0.1664, 0.6203], ["C", 0.1661, 0.6679, 0.6047], ["C", 0.332, 0.0013, 0.6071], ["C", 0.1646, 0.1668, 0.6046], ["C", 0.3348, 0.5005, 0.6061], ["C", 0.4989, 0.8293, 0.607], ["C", 0.5, 0.335, 0.6095], ["C", 0.6693, 0.6678, 0.6052], ["C", 0.832, 0.0031, 0.6047], ["C", 0.6625, 0.1634, 0.6072], ["C", 0.8341, 0.5014, 0.6058], ["C", 0.999, 0.8379, 0.6057], ["C", 0.9984, 0.3317, 0.6048], ["Si", 0.1668, 0.667, 0.5625], ["Si", 0.3332, 0.0008, 0.5637], ["Si", 0.1661, 0.1663, 0.5628], ["Si", 0.3343, 0.5002, 0.5632], ["Si", 0.4997, 0.8322, 0.5635], ["Si", 0.4997, 0.3335, 0.5646], ["Si", 0.667, 0.6666, 0.5629], ["Si", 0.8334, 0.0009, 0.5627], ["Si", 0.6654, 0.1655, 0.5637], ["Si", 0.8331, 0.5003, 0.5629], ["Si", 0.9997, 0.8346, 0.563], ["Si", 0.9993, 0.3321, 0.5626], ["C", 0.1667, 0.5, 0.549], ["C", 0.3333, 0.8333, 0.549], ["C", 0.1667, 1.0, 0.549], ["C", 0.3333, 0.3333, 0.549], ["C", 0.5, 0.6667, 0.549], ["C", 0.5, 0.1667, 0.549], ["C", 0.6667, 0.5, 0.549], ["C", 0.8333, 0.8333, 0.549], ["C", 0.6667, 1.0, 0.549], ["C", 0.8333, 0.3333, 0.549], ["C", 0.0, 0.6667, 0.549], ["C", 0.0, 0.1667, 0.549], ["Si", 0.1667, 0.5, 0.5061], ["Si", 0.3333, 0.8333, 0.5061], ["Si", 0.1667, 1.0, 0.5061], ["Si", 0.3333, 0.3333, 0.5061], ["Si", 0.5, 0.6667, 0.5061], ["Si", 0.5, 0.1667, 0.5061], ["Si", 0.6667, 0.5, 0.5061], ["Si", 0.8333, 0.8333, 0.5061], ["Si", 0.6667, 1.0, 0.5061], ["Si", 0.8333, 0.3333, 0.5061], ["Si", 0.0, 0.6667, 0.5061], ["Si", 0.0, 0.1667, 0.5061], ["C", 0.1667, 0.6667, 0.4918], ["C", 0.3333, 0.0, 0.4918], ["C", 0.1667, 0.1667, 0.4918], ["C", 0.3333, 0.5, 0.4918], ["C", 0.5, 0.8333, 0.4918], ["C", 0.5, 0.3333, 0.4918], ["C", 0.6667, 0.6667, 0.4918], ["C", 0.8333, 0.0, 0.4918], ["C", 0.6667, 0.1667, 0.4918], ["C", 0.8333, 0.5, 0.4918], ["C", 0.0, 0.8333, 0.4918], ["C", 0.0, 0.3333, 0.4918], ["Si", 0.1667, 0.6667, 0.4491], ["Si", 0.3333, 0.0, 0.4491], ["Si", 0.1667, 0.1667, 0.4491], ["Si", 0.3333, 0.5, 0.4491], ["Si", 0.5, 0.8333, 0.4491], ["Si", 0.5, 0.3333, 0.4491], ["Si", 0.6667, 0.6667, 0.4491], ["Si", 0.8333, 0.0, 0.4491], ["Si", 0.6667, 0.1667, 0.4491], ["Si", 0.8333, 0.5, 0.4491], ["Si", 0.0, 0.8333, 0.4491], ["Si", 0.0, 0.3333, 0.4491], ["C", 1.0, 0.5, 0.435], ["C", 0.1667, 0.8333, 0.435], ["C", 0.0, 0.0, 0.435], ["C", 0.1667, 0.3333, 0.435], ["C", 0.3333, 0.6667, 0.435], ["C", 0.3333, 0.1667, 0.435], ["C", 0.5, 0.5, 0.435], ["C", 0.6667, 0.8333, 0.435], ["C", 0.5, 1.0, 0.435], ["C", 0.6667, 0.3333, 0.435], ["C", 0.8333, 0.6667, 0.435], ["C", 0.8333, 0.1667, 0.435], ["Si", 1.0, 0.5, 0.3922], ["Si", 0.1667, 0.8333, 0.3922], ["Si", 0.0, 0.0, 0.3922], ["Si", 0.1667, 0.3333, 0.3922], ["Si", 0.3333, 0.6667, 0.3922], ["Si", 0.3333, 0.1667, 0.3922], ["Si", 0.5, 0.5, 0.3922], ["Si", 0.6667, 0.8333, 0.3922], ["Si", 0.5, 1.0, 0.3922], ["Si", 0.6667, 0.3333, 0.3922], ["Si", 0.8333, 0.6667, 0.3922], ["Si", 0.8333, 0.1667, 0.3922], ["C", 0.1667, 0.6667, 0.3779], ["C", 0.3333, 0.0, 0.3779], ["C", 0.1667, 0.1667, 0.3779], ["C", 0.3333, 0.5, 0.3779], ["C", 0.5, 0.8333, 0.3779], ["C", 0.5, 0.3333, 0.3779], ["C", 0.6667, 0.6667, 0.3779], ["C", 0.8333, 0.0, 0.3779], ["C", 0.6667, 0.1667, 0.3779], ["C", 0.8333, 0.5, 0.3779], ["C", 0.0, 0.8333, 0.3779], ["C", 0.0, 0.3333, 0.3779], ["H", 0.1667, 0.6667, 0.3537], ["H", 0.3333, 0.0, 0.3537], ["H", 0.1667, 0.1667, 0.3537], ["H", 0.3333, 0.5, 0.3537], ["H", 0.5, 0.8333, 0.3537], ["H", 0.5, 0.3333, 0.3537], ["H", 0.6667, 0.6667, 0.3537], ["H", 0.8333, 0.0, 0.3537], ["H", 0.6667, 0.1667, 0.3537], ["H", 0.8333, 0.5, 0.3537], ["H", 0.0, 0.8333, 0.3537], ["H", 0.0, 0.3333, 0.3537], ["Si", 0.0029, 0.4995, 0.9985], ["Si", 0.1704, 0.8308, 0.9988], ["Si", 0.0014, 0.0022, 0.0006], ["Si", 0.1713, 0.334, 0.9999], ["Si", 0.3333, 0.6629, 0.0019], ["Si", 0.3307, 0.1662, 0.0002], ["Si", 0.4993, 0.4987, 0.0032], ["Si", 0.6635, 0.828, 0.9996], ["Si", 0.5027, 0.0007, 0.9999], ["Si", 0.6651, 0.3291, 0.9989], ["Si", 0.8268, 0.6622, 0.9985], ["Si", 0.8362, 0.1692, 0.0008], ["C", 0.1663, 0.6652, 0.0145], ["C", 0.3333, 0.9995, 0.0133], ["C", 0.1671, 0.1672, 0.0153], ["C", 0.3335, 0.4984, 0.0161], ["C", 0.4996, 0.832, 0.014], ["C", 0.5006, 0.3309, 0.014], ["C", 0.667, 0.6657, 0.0154], ["C", 0.8312, 0.9979, 0.0134], ["C", 0.6686, 0.1675, 0.015], ["C", 0.8335, 0.4979, 0.012], ["C", 0.9996, 0.8301, 0.0117], ["C", 0.004, 0.3347, 0.0136], ["Si", 0.1662, 0.6664, 0.057], ["Si", 0.333, 0.9997, 0.0565], ["Si", 0.1669, 0.1672, 0.0573], ["Si", 0.3328, 0.4994, 0.0578], ["Si", 0.5002, 0.8332, 0.0568], ["Si", 0.5002, 0.3323, 0.0569], ["Si", 0.6671, 0.6669, 0.0574], ["Si", 0.8324, 0.9994, 0.0566], ["Si", 0.6669, 0.1671, 0.0571], ["Si", 0.8333, 0.4994, 0.056], ["Si", 0.9999, 0.8322, 0.056], ["Si", 0.0011, 0.3339, 0.0566], ["C", 0.1667, 0.5, 0.0711], ["C", 0.3333, 0.8333, 0.0711], ["C", 0.1667, 1.0, 0.0711], ["C", 0.3333, 0.3333, 0.0711], ["C", 0.5, 0.6667, 0.0711], ["C", 0.5, 0.1667, 0.0711], ["C", 0.6667, 0.5, 0.0711], ["C", 0.8333, 0.8333, 0.0711], ["C", 0.6667, 1.0, 0.0711], ["C", 0.8333, 0.3333, 0.0711], ["C", 0.0, 0.6667, 0.0711], ["C", 0.0, 0.1667, 0.0711], ["Si", 0.1667, 0.5, 0.1139], ["Si", 0.3333, 0.8333, 0.1139], ["Si", 0.1667, 1.0, 0.1139], ["Si", 0.3333, 0.3333, 0.1139], ["Si", 0.5, 0.6667, 0.1139], ["Si", 0.5, 0.1667, 0.1139], ["Si", 0.6667, 0.5, 0.1139], ["Si", 0.8333, 0.8333, 0.1139], ["Si", 0.6667, 1.0, 0.1139], ["Si", 0.8333, 0.3333, 0.1139], ["Si", 0.0, 0.6667, 0.1139], ["Si", 0.0, 0.1667, 0.1139], ["C", 0.1667, 0.6667, 0.1282], ["C", 0.3333, 0.0, 0.1282], ["C", 0.1667, 0.1667, 0.1282], ["C", 0.3333, 0.5, 0.1282], ["C", 0.5, 0.8333, 0.1282], ["C", 0.5, 0.3333, 0.1282], ["C", 0.6667, 0.6667, 0.1282], ["C", 0.8333, 0.0, 0.1282], ["C", 0.6667, 0.1667, 0.1282], ["C", 0.8333, 0.5, 0.1282], ["C", 0.0, 0.8333, 0.1282], ["C", 0.0, 0.3333, 0.1282], ["Si", 0.1667, 0.6667, 0.1709], ["Si", 0.3333, 0.0, 0.1709], ["Si", 0.1667, 0.1667, 0.1709], ["Si", 0.3333, 0.5, 0.1709], ["Si", 0.5, 0.8333, 0.1709], ["Si", 0.5, 0.3333, 0.1709], ["Si", 0.6667, 0.6667, 0.1709], ["Si", 0.8333, 0.0, 0.1709], ["Si", 0.6667, 0.1667, 0.1709], ["Si", 0.8333, 0.5, 0.1709], ["Si", 0.0, 0.8333, 0.1709], ["Si", 0.0, 0.3333, 0.1709], ["C", 1.0, 0.5, 0.185], ["C", 0.1667, 0.8333, 0.185], ["C", 0.0, 0.0, 0.185], ["C", 0.1667, 0.3333, 0.185], ["C", 0.3333, 0.6667, 0.185], ["C", 0.3333, 0.1667, 0.185], ["C", 0.5, 0.5, 0.185], ["C", 0.6667, 0.8333, 0.185], ["C", 0.5, 1.0, 0.185], ["C", 0.6667, 0.3333, 0.185], ["C", 0.8333, 0.6667, 0.185], ["C", 0.8333, 0.1667, 0.185], ["Si", 1.0, 0.5, 0.2279], ["Si", 0.1667, 0.8333, 0.2279], ["Si", 0.0, 0.0, 0.2279], ["Si", 0.1667, 0.3333, 0.2279], ["Si", 0.3333, 0.6667, 0.2279], ["Si", 0.3333, 0.1667, 0.2279], ["Si", 0.5, 0.5, 0.2279], ["Si", 0.6667, 0.8333, 0.2279], ["Si", 0.5, 1.0, 0.2279], ["Si", 0.6667, 0.3333, 0.2279], ["Si", 0.8333, 0.6667, 0.2279], ["Si", 0.8333, 0.1667, 0.2279], ["C", 0.1667, 0.6667, 0.2421], ["C", 0.3333, 0.0, 0.2421], ["C", 0.1667, 0.1667, 0.2421], ["C", 0.3333, 0.5, 0.2421], ["C", 0.5, 0.8333, 0.2421], ["C", 0.5, 0.3333, 0.2421], ["C", 0.6667, 0.6667, 0.2421], ["C", 0.8333, 0.0, 0.2421], ["C", 0.6667, 0.1667, 0.2421], ["C", 0.8333, 0.5, 0.2421], ["C", 0.0, 0.8333, 0.2421], ["C", 0.0, 0.3333, 0.2421], ["H", 0.1667, 0.6667, 0.2664], ["H", 0.3333, 0.0, 0.2664], ["H", 0.1667, 0.1667, 0.2664], ["H", 0.3333, 0.5, 0.2664], ["H", 0.5, 0.8333, 0.2664], ["H", 0.5, 0.3333, 0.2664], ["H", 0.6667, 0.6667, 0.2664], ["H", 0.8333, 0.0, 0.2664], ["H", 0.6667, 0.1667, 0.2664], ["H", 0.8333, 0.5, 0.2664], ["H", 0.0, 0.8333, 0.2664], ["H", 0.0, 0.3333, 0.2664], ["Be", 0.8233, 0.0025, 0.6721], ["Ta", 0.1904, 0.3504, 0.7259], ["Ta", 0.6532, 0.8151, 0.799], ["O", 0.4754, 0.7287, 0.703], ["Be", 0.6676, 0.1518, 0.9536], ["O", 0.7472, 0.2048, 0.821], ["Ta", 0.6069, 0.4152, 0.8654], ["Be", 0.8717, 0.1975, 0.9292], ["Be", 0.4743, 0.5737, 0.8393], ["O", 0.5001, 0.8931, 0.8195], ["O", 0.0159, 0.0254, 0.9647], ["O", 0.2407, 0.7758, 0.7657], ["O", 0.1646, 0.3335, 0.6554], ["O", 0.1238, 0.1604, 0.7066], ["O", 0.9449, 0.3469, 0.9081], ["O", 0.7018, 0.2983, 0.8759], ["Ta", 0.0085, 0.7188, 0.6881], ["O", 0.6321, 0.4719, 0.9121], ["O", 0.6435, 0.9569, 0.8757], ["O", 0.5245, 0.0183, 0.9639], ["O", 0.9237, 0.1637, 0.8609], ["O", 0.7095, 0.845, 0.6556], ["O", 0.2837, 0.1584, 0.6579], ["O", 0.0528, 0.386, 0.7006], ["Ta", 0.535, 0.112, 0.8173], ["O", 0.7352, 0.7038, 0.7949], ["Be", 0.0845, 0.8238, 0.8153], ["O", 0.4555, 0.4671, 0.8657], ["Ta", 0.0295, 0.0914, 0.8281], ["O", 0.1483, 0.5468, 0.8038], ["O", 0.5651, 0.0769, 0.771], ["O", 0.0061, 0.2487, 0.806], ["O", 0.3539, 0.8899, 0.9117], ["Ta", 0.3724, 0.8107, 0.6885], ["Be", 0.148, 0.1687, 0.6698], ["O", 0.19, 0.7877, 0.8319], ["Be", 0.2361, 0.9057, 0.9315], ["O", 0.7404, 0.5684, 0.8454], ["Ta", 0.6841, 0.0516, 0.7381], ["O", 0.1686, 0.6245, 0.9158], ["O", 0.0119, 0.4884, 0.6546], ["Be", 0.0706, 0.6181, 0.8243], ["O", 0.8135, 0.992, 0.8089], ["Be", 0.124, 0.0231, 0.7185], ["O", 0.4561, 0.0393, 0.8569], ["O", 0.6511, 0.7988, 0.9626], ["O", 0.8419, 0.6801, 0.6572], ["Be", 0.3439, 0.5076, 0.9514], ["O", 0.708, 0.3405, 0.6576], ["O", 0.7439, 0.7862, 0.9056], ["Be", 0.8155, 0.6422, 0.8142], ["Be", 0.0347, 0.4865, 0.9263], ["Be", 0.532, 0.8297, 0.8542], ["O", 0.2145, 0.2801, 0.7641], ["Be", 0.8427, 0.1673, 0.7982], ["O", 0.701, 0.122, 0.9192], ["Be", 0.1881, 0.617, 0.7722], ["O", 0.1902, 0.8133, 0.9615], ["O", 0.4604, 0.9545, 0.7216], ["O", 0.6668, 0.6752, 0.7047], ["O", 0.8851, 0.5254, 0.7034], ["O", 0.8359, 0.1551, 0.7626], ["Be", 0.1392, 0.459, 0.6688], ["O", 0.9626, 0.6653, 0.808], ["Be", 0.5881, 0.3316, 0.9317], ["Be", 0.6462, 0.7975, 0.718], ["O", 0.3695, 0.7408, 0.8658], ["Ta", 0.8283, 0.9747, 0.8878], ["O", 0.4876, 0.5026, 0.9662], ["Ta", 0.208, 0.3988, 0.7967], ["O", 0.7264, 0.2176, 0.7135], ["O", 0.5397, 0.2871, 0.8315], ["O", 0.4354, 0.5699, 0.9194], ["Ta", 0.5238, 0.0555, 0.8971], ["O", 0.028, 0.518, 0.9613], ["O", 0.2506, 0.0365, 0.7368], ["O", 0.3178, 0.1722, 0.9632], ["O", 0.1691, 0.9905, 0.9181], ["O", 0.8306, 0.1889, 0.9643], ["O", 0.1445, 0.8179, 0.6555], ["O", 0.2006, 0.4986, 0.7545], ["O", 0.7525, 0.9699, 0.7067], ["Ta", 0.8812, 0.3171, 0.8653], ["O", 0.4706, 0.956, 0.6579], ["Ta", 0.1654, 0.1455, 0.9352], ["O", 0.3551, 0.0509, 0.7969], ["Be", 0.7005, 0.6942, 0.6704], ["O", 0.2121, 0.2588, 0.8287], ["O", 0.2543, 0.2931, 0.9063], ["Be", 0.3375, 0.8137, 0.8384], ["O", 0.5938, 0.7355, 0.8405], ["O", 0.9457, 0.1023, 0.9181], ["O", 0.9898, 0.0335, 0.6568], ["O", 0.8324, 0.1635, 0.6583], ["O", 0.2952, 0.6405, 0.6573], ["Be", 0.1908, 0.6628, 0.9512], ["Be", 0.501, 0.5788, 0.6939], ["O", 0.3175, 0.6383, 0.9649], ["Ta", 0.849, 0.3487, 0.6853], ["O", 0.4884, 0.1955, 0.9122], ["Be", 0.2924, 0.7323, 0.8958], ["O", 0.6559, 0.3063, 0.9611], ["O", 0.1818, 0.7238, 0.7045], ["O", 0.5349, 0.5552, 0.6582], ["O", 0.9518, 0.95, 0.8624], ["O", 0.9949, 0.493, 0.8506], ["O", 0.6252, 0.8465, 0.756], ["O", 0.4002, 0.531, 0.8085], ["O", 0.1966, 0.3465, 0.9625], ["Be", 0.3712, 0.4423, 0.8965], ["O", 0.0103, 0.8624, 0.7097], ["Ta", 0.3496, 0.969, 0.7581], ["Ta", 0.6403, 0.6487, 0.9362], ["O", 0.0681, 0.9608, 0.8096], ["O", 0.3643, 0.4494, 0.7087], ["O", 0.7884, 0.6458, 0.9617]]}, "definitions": "The barrier for holes is the channel's valence edge less the insulator's, and that for electrons is the insulator's conduction edge less the channel's. By our own rule, the glass's valence edge passes over one filled level for every 20 anions, which in oxides usually puts it 0.2 to 0.7 eV under the highest, and with nitrogen can put it further. Its conduction edge passes over up to as many empty levels that are spread over fewer than ten atoms.", "run_times": ["r²SCAN and HSE06 on the channel's crystal (8 atoms): 8 s on 16 vCPUs (Intel Xeon).", "melt, quench and vibrations of the glass with PET-MAD, 6 runs (117 atoms): 2,863 to 4,003 s each on 4 vCPUs (AMD EPYC).", "r²SCAN relaxation of the glass in the DFT code, 6 runs (117 atoms): 340 to 501 s each on 16 vCPUs (AMD EPYC, Intel Xeon).", "levels of the glass in the DFT code, once with HSE06 and twice with dielectric-dependent PBE0, 6 runs (117 atoms): 192 to 860 s each on 16 vCPUs (AMD EPYC, Intel Xeon).", "melt and quench of the insulator on the channel with PET-MAD, 10 runs (284 atoms): 579 to 1,883 s each on 16 vCPUs (AMD EPYC, Intel Xeon).", "r²SCAN relaxation of the stack in the DFT code, 10 runs (380 atoms): 166 to 688 s each on 16 vCPUs (Intel Xeon)."]}